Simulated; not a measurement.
{"formula": "Fe4Pt5Au", "space_group": "P4/mmm", "property": "Bader charges", "method": {"name": "r²SCAN, with Bader's analysis of the density", "program": "our DFT code", "known_error": "In our tests on over 100 crystals, our DFT code's and VASP's mean charges of an element differed by 0.01 e in the median, and by about 0.3 e at most, in perchlorates, where our DFT code's match a calculation with all the electrons."}, "notes": ["Sites are numbered by element in the order of the structure's list, and are given only where an element's atoms differ by 0.05 e or more.", "A Bader charge is not an oxidation state: in a salt it's usually smaller, and in an alloy it also counts how the atoms share the space.", "Our own script averages the atoms' charges, and gives any maximum of the density on a bond between two like atoms of a non-metal or metalloid to those atoms.", "Electrons between the atoms, as in an electride, count as an atom's unless the density has a maximum there.", "The values leave out spin–orbit coupling.", "The remaining notes are on the crystal's structure and ground state.", "r²SCAN puts the magnetic metals Cr, Fe and Co too low in energy beside many of their compounds, so one that has been made can seem unstable, most of all where that element is among its competing phases.", "r²SCAN can give a metal moments that are too large, or that the real one lacks, and can choose the wrong order."], "caution": "The crystal's structure or ground state is in some doubt; see the notes after the results.", "values": {"mean_charges_e": {"Fe": 0.81, "Pt": -0.65, "Au": -0.01}, "charges_of_unlike_sites_e": {"Pt1": -0.79, "Pt2": -0.78, "Pt3": -0.44}, "mean_basin_volumes_Å3": {"Fe": 10.0, "Pt": 17.6, "Au": 16.5}}, "structure": {"cell": {"a": 2.754, "c": 19.035}, "sites": [["Fe", "2g", 0, 0, 0.097], ["Fe", "2g", 0, 0, 0.2915], ["Pt", "1c", 0.5, 0.5, 0], ["Pt", "2h", 0.5, 0.5, 0.194], ["Pt", "2h", 0.5, 0.5, 0.3849], ["Au", "1b", 0, 0, 0.5]], "relaxed_in": "r²SCAN", "starting_structure": "a calculated one from the Alexandria database"}, "ground_state": {"method": "r²SCAN", "program": "our DFT code", "energy_above_hull_meV_per_atom": 19, "magnetic_order": "ferromagnetic", "kind_of_order_is_decided_in_this_method": false}, "notes_on_the_results": {"notes": ["The remaining notes are on the crystal's structure and ground state.", "The magnetic order is undecided, since the lowest states are too close to rank with confidence."]}, "run_times": {"this_property": ["Our DFT code, r²SCAN single point with Bader charges (10 atoms, 648 k-points, spin-polarised): 30 s on 16 vCPUs (AMD EPYC)."]}}